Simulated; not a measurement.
{"formula": "Zn2Cr3O8", "space_group": "P6_3mc", "property": "band gap and magnetic moments under pressure", "method": {"name": "r²SCAN+U (U = 1 eV on Cr), from cells of slightly less and more volume with the shape and atoms relaxed, at 0 K", "program": "dft", "known_error": "In our tests of r²SCAN on nine mostly stiff crystals without moments, the gap's dE/d ln V was on average 1.0 eV from the measured one and its dE/dP 7 meV per GPa, though a soft crystal's error per GPa can be many times that, and those tests say nothing of a magnet's slopes."}, "notes": ["The remaining notes are on the crystal's structure and ground state.", "r²SCAN+U can choose the wrong magnetic order, or give one to a crystal that really has none."], "caution": "Some of these results are doubtful; see the notes after them.", "structure": {"cell": {"a": 5.782, "c": 9.327}, "sites": [["Zn", "2b", "1/3", "2/3", 0], ["Zn", "2b", "1/3", "2/3", 0.3973], ["Cr", "6c", 0.1626, 0.8374, 0.6811], ["O", "2a", 0, 0, 0.0719], ["O", "2b", "1/3", "2/3", 0.7913], ["O", "6c", 0.1623, 0.8377, 0.2759], ["O", "6c", 0.4813, 0.5187, 0.5617]], "relaxed_in": "r²SCAN+U (U = 1 eV on Cr)", "starting_structure": "a calculated one from the Materials Project"}, "values": {"gap_slope_with_pressure_meV_per_GPa": -5.9, "gap_slope_with_log_volume_eV": 0.97, "least_direct_gap_slope_with_log_volume_eV": 0.58, "log_moment_slope_with_log_volume": 0.53, "hydrostatic_bulk_modulus_GPa": 163}, "ground_state": {"method": "r²SCAN+U", "program": "dft", "energy_above_hull_meV_per_atom": 71, "band_gap_eV": 0.48, "magnetic_order": "ferromagnetic"}, "notes_on_the_results": {"notes": ["With 2% less and more volume (steps of 0.02 in ln V), and the shape and atoms relaxed, in the same magnetic order, the pressure changes by +3.40 and −3.12 GPa, which is a bulk modulus of 163 GPa. Each 1% of volume changes a by 0.23% and c by 0.54%.", "The r²SCAN+U gap changes by −23 meV when squeezed and by +16 meV when stretched, so dE/d ln V is 0.97 eV and dE/dP is −5.9 meV per GPa.", "The least direct gap changes by −15 meV when squeezed and by +8 meV when stretched, so its dE/d ln V is 0.58 eV and its dE/dP is −3.6 meV per GPa. The two sides differ, so that slope is rough.", "The integral of the spin density's size, which is 0.60 μB per atom, changes by −1.03% when squeezed and by +1.10% when stretched, so d ln m/d ln V is 0.53. The net moment doesn't change.", "A slope of under 1 eV in the volume is within the method's error, so even its sign is unsure.", "The remaining notes are on the crystal's structure and ground state.", "In our tests on oxides of tetravalent or pentavalent Cr, so narrow a gap in r²SCAN with a U was typically a quarter of HSE06's. So it may be several times too narrow, though the only one that we could set against measurement was too wide."]}, "run_times": {"this_property": ["r²SCAN+U relaxation in a fixed cell, 5 runs (26 atoms, 196 k-points, spin-polarised): from 35 s (2 steps) to 83 s (5 steps) on 16 vCPUs (AMD EPYC), summing to 4.6 min.", "r²SCAN+U single point with band energies, 3 runs (26 atoms, 196 k-points, spin-polarised): from 34 s (bands at 35 k-points) to 39 s (bands at 39 k-points) on 16 vCPUs (AMD EPYC), summing to 1.8 min.", "Together these used 1.7 vCPU-hours."]}}